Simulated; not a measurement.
{"material": "amorphous Zr₀.₆Ga₀.₄O₁.₁N₀.₄₇ on 4H-SiC", "family": "amorphous insulators on GaN and silicon carbide", "design": {"channel": "4H-SiC", "host": "Zr", "guest": "Ga", "share": 0.4, "nitrogen": 0.3}, "what": "one periodic stack of amorphous Zr₀.₆Ga₀.₄O₁.₁N₀.₄₇ and 4H-SiC(0001), with two interfaces", "formula": "Ga16Zr24C120H24N22O51Si120", "method": "Quenched from the melt with the learned potential PET-MAD, and partly relaxed in r²SCAN with the channel's inner planes held. The barriers use this stack's line-up, HSE06 edges for the channel, and dielectric-dependent PBE0 edges for the vibrating glass. The channel is two mirrored halves, whose backs are capped with hydrogen and face each other across a gap.", "check_against_measurements": {"summary": "Barriers for holes were compared with 18 photoemission values from three groups, mostly of simple oxides on GaN. A change of insulator within one group's values was 0.63 eV off, against 1.03 eV for predicting no change, but among the metal oxides alone it was hardly better than predicting no change. Barriers for electrons failed the same check (1.6 eV off, no better than no change), and oxynitrides, the interface's own dipole and the other properties are unchecked.", "properties": {"barrier for holes": {"bar": "missed, with an error in a change of 0.63 eV, where 0.5 was allowed and predicting no change gives 1.03", "least_change_taken_as_resolved": "0.65 eV"}}, "failed": {"barrier for electrons": "an error in a change of 1.63 eV, against a bar of 0.50 and 1.60 for predicting no change"}}, "known_limit": "Against 12 measured cases on GaN and SiC, ten of this method's conduction edges were within about 0.8 eV, as often high as low. MgO's was about 3 eV too low, and that of an oxide of Al and Ti 1.5 eV too high. So a change in the barrier for electrons between insulators was no better than predicting none.", "caveats": ["By our own rule, a cell is partly crystallised if its cations' strongest Bragg peak is over half a perfect crystal's. Glassy ones have 0.15 to 0.4 of it, and some lie between.", "The hybrid's gaps of these glasses can miss those of real films by about 2 eV either way. Silica's is 9.9 eV against a measured 8.9 (Afanas'ev and Stesmans, 2000), and MgO's barriers on GaN are 2.3 eV for holes and 0.1 for electrons, against a measured 1.2 and 2.8 (Supardan and colleagues, 2019)."], "quench_ps": 13.8, "partly_crystallised": false, "strongest_bragg_peak_of_the_cations": 0.311, "barriers_ev": {"electrons": -0.212, "holes": 1.14}, "r2scan_gap_at_one_k_point_ev": 2.364, "largest_force_left_ev_angstrom": 0.126, "structure_from_learned_potential": {"lattice_angstrom": [[9.228, 5.328, 0.0], [-9.228, 5.328, 0.0], [0.0, 0.0, 44.277]], "sites_fractional": [["Si", 0.9969, 0.5031, 0.6189], ["Si", 0.1694, 0.8383, 0.6179], ["Si", 0.9956, 0.0028, 0.6182], ["Si", 0.1629, 0.3306, 0.62], ["Si", 0.3284, 0.666, 0.6193], ["Si", 0.3305, 0.166, 0.62], ["Si", 0.4926, 0.4999, 0.6225], ["Si", 0.664, 0.834, 0.619], ["Si", 0.5029, 0.0031, 0.6193], ["Si", 0.6634, 0.3387, 0.618], ["Si", 0.8379, 0.6712, 0.6173], ["Si", 0.8296, 0.1716, 0.6168], ["C", 0.1638, 0.6685, 0.6048], ["C", 0.3357, 0.0031, 0.6048], ["C", 0.1651, 0.1671, 0.6049], ["C", 0.3297, 0.4988, 0.606], ["C", 0.4975, 0.8333, 0.6049], ["C", 0.4951, 0.3361, 0.606], ["C", 0.6641, 0.6653, 0.6064], ["C", 0.829, 0.0023, 0.6042], ["C", 0.6645, 0.1714, 0.604], ["C", 0.8322, 0.5023, 0.6037], ["C", 0.0022, 0.8387, 0.6043], ["C", 0.0003, 0.3369, 0.6051], ["Si", 0.1662, 0.6669, 0.5621], ["Si", 0.3339, 0.0006, 0.5622], ["Si", 0.1667, 0.167, 0.5623], ["Si", 0.333, 0.4994, 0.5628], ["Si", 0.4995, 0.8333, 0.5623], ["Si", 0.4987, 0.3342, 0.5627], ["Si", 0.6652, 0.6655, 0.5628], ["Si", 0.8322, 0.0002, 0.5618], ["Si", 0.6659, 0.1673, 0.5617], ["Si", 0.8332, 0.5002, 0.5616], ["Si", 0.0007, 0.8345, 0.5618], ["Si", 0.0006, 0.3342, 0.5621], ["C", 0.1667, 0.5, 0.548], ["C", 0.3333, 0.8333, 0.548], ["C", 0.1667, 1.0, 0.548], ["C", 0.3333, 0.3333, 0.548], ["C", 0.5, 0.6667, 0.548], ["C", 0.5, 0.1667, 0.548], ["C", 0.6667, 0.5, 0.548], ["C", 0.8333, 0.8333, 0.548], ["C", 0.6667, 1.0, 0.548], ["C", 0.8333, 0.3333, 0.548], ["C", 0.0, 0.6667, 0.548], ["C", 0.0, 0.1667, 0.548], ["Si", 0.1667, 0.5, 0.5052], ["Si", 0.3333, 0.8333, 0.5052], ["Si", 0.1667, 1.0, 0.5052], ["Si", 0.3333, 0.3333, 0.5052], ["Si", 0.5, 0.6667, 0.5052], ["Si", 0.5, 0.1667, 0.5052], ["Si", 0.6667, 0.5, 0.5052], ["Si", 0.8333, 0.8333, 0.5052], ["Si", 0.6667, 1.0, 0.5052], ["Si", 0.8333, 0.3333, 0.5052], ["Si", 0.0, 0.6667, 0.5052], ["Si", 0.0, 0.1667, 0.5052], ["C", 0.1667, 0.6667, 0.491], ["C", 0.3333, 0.0, 0.491], ["C", 0.1667, 0.1667, 0.491], ["C", 0.3333, 0.5, 0.491], ["C", 0.5, 0.8333, 0.491], ["C", 0.5, 0.3333, 0.491], ["C", 0.6667, 0.6667, 0.491], ["C", 0.8333, 0.0, 0.491], ["C", 0.6667, 0.1667, 0.491], ["C", 0.8333, 0.5, 0.491], ["C", 0.0, 0.8333, 0.491], ["C", 0.0, 0.3333, 0.491], ["Si", 0.1667, 0.6667, 0.4483], ["Si", 0.3333, 0.0, 0.4483], ["Si", 0.1667, 0.1667, 0.4483], ["Si", 0.3333, 0.5, 0.4483], ["Si", 0.5, 0.8333, 0.4483], ["Si", 0.5, 0.3333, 0.4483], ["Si", 0.6667, 0.6667, 0.4483], ["Si", 0.8333, 0.0, 0.4483], ["Si", 0.6667, 0.1667, 0.4483], ["Si", 0.8333, 0.5, 0.4483], ["Si", 0.0, 0.8333, 0.4483], ["Si", 0.0, 0.3333, 0.4483], ["C", 1.0, 0.5, 0.4342], ["C", 0.1667, 0.8333, 0.4342], ["C", 0.0, 0.0, 0.4342], ["C", 0.1667, 0.3333, 0.4342], ["C", 0.3333, 0.6667, 0.4342], ["C", 0.3333, 0.1667, 0.4342], ["C", 0.5, 0.5, 0.4342], ["C", 0.6667, 0.8333, 0.4342], ["C", 0.5, 1.0, 0.4342], ["C", 0.6667, 0.3333, 0.4342], ["C", 0.8333, 0.6667, 0.4342], ["C", 0.8333, 0.1667, 0.4342], ["Si", 1.0, 0.5, 0.3915], ["Si", 0.1667, 0.8333, 0.3915], ["Si", 0.0, 0.0, 0.3915], ["Si", 0.1667, 0.3333, 0.3915], ["Si", 0.3333, 0.6667, 0.3915], ["Si", 0.3333, 0.1667, 0.3915], ["Si", 0.5, 0.5, 0.3915], ["Si", 0.6667, 0.8333, 0.3915], ["Si", 0.5, 1.0, 0.3915], ["Si", 0.6667, 0.3333, 0.3915], ["Si", 0.8333, 0.6667, 0.3915], ["Si", 0.8333, 0.1667, 0.3915], ["C", 0.1667, 0.6667, 0.3772], ["C", 0.3333, 0.0, 0.3772], ["C", 0.1667, 0.1667, 0.3772], ["C", 0.3333, 0.5, 0.3772], ["C", 0.5, 0.8333, 0.3772], ["C", 0.5, 0.3333, 0.3772], ["C", 0.6667, 0.6667, 0.3772], ["C", 0.8333, 0.0, 0.3772], ["C", 0.6667, 0.1667, 0.3772], ["C", 0.8333, 0.5, 0.3772], ["C", 0.0, 0.8333, 0.3772], ["C", 0.0, 0.3333, 0.3772], ["H", 0.1667, 0.6667, 0.3531], ["H", 0.3333, 0.0, 0.3531], ["H", 0.1667, 0.1667, 0.3531], ["H", 0.3333, 0.5, 0.3531], ["H", 0.5, 0.8333, 0.3531], ["H", 0.5, 0.3333, 0.3531], ["H", 0.6667, 0.6667, 0.3531], ["H", 0.8333, 0.0, 0.3531], ["H", 0.6667, 0.1667, 0.3531], ["H", 0.8333, 0.5, 0.3531], ["H", 0.0, 0.8333, 0.3531], ["H", 0.0, 0.3333, 0.3531], ["Si", 0.0039, 0.504, 0.9986], ["Si", 0.1714, 0.8343, 0.9994], ["Si", 0.007, 0.0056, 0.9992], ["Si", 0.1705, 0.3364, 0.9987], ["Si", 0.3421, 0.6699, 0.0011], ["Si", 0.3404, 0.1716, 0.9997], ["Si", 0.5061, 0.5074, 0.0013], ["Si", 0.6796, 0.8424, 0.9959], ["Si", 0.5045, 0.0035, 0.9998], ["Si", 0.6699, 0.3398, 0.0009], ["Si", 0.8365, 0.6699, 0.9994], ["Si", 0.8368, 0.1721, 0.0009], ["C", 0.1718, 0.6681, 0.0137], ["C", 0.3374, 0.0028, 0.0139], ["C", 0.1722, 0.1709, 0.0137], ["C", 0.3366, 0.5016, 0.0146], ["C", 0.5094, 0.8386, 0.0129], ["C", 0.5042, 0.339, 0.0146], ["C", 0.6724, 0.6739, 0.0135], ["C", 0.8396, 0.0049, 0.0133], ["C", 0.6687, 0.1712, 0.0142], ["C", 0.8381, 0.5041, 0.014], ["C", 0.0039, 0.8363, 0.0133], ["C", 0.0052, 0.3386, 0.0138], ["Si", 0.1672, 0.6666, 0.0566], ["Si", 0.3338, 0.0004, 0.0566], ["Si", 0.1674, 0.1673, 0.0565], ["Si", 0.3333, 0.4997, 0.057], ["Si", 0.5023, 0.8344, 0.0562], ["Si", 0.5005, 0.3341, 0.0571], ["Si", 0.6679, 0.6686, 0.0564], ["Si", 0.8341, 0.0001, 0.0563], ["Si", 0.6667, 0.1673, 0.057], ["Si", 0.8344, 0.5007, 0.0567], ["Si", 0.0005, 0.8339, 0.0564], ["Si", 0.0014, 0.3346, 0.0566], ["C", 0.1667, 0.5, 0.071], ["C", 0.3333, 0.8333, 0.071], ["C", 0.1667, 1.0, 0.071], ["C", 0.3333, 0.3333, 0.071], ["C", 0.5, 0.6667, 0.071], ["C", 0.5, 0.1667, 0.071], ["C", 0.6667, 0.5, 0.071], ["C", 0.8333, 0.8333, 0.071], ["C", 0.6667, 1.0, 0.071], ["C", 0.8333, 0.3333, 0.071], ["C", 0.0, 0.6667, 0.071], ["C", 0.0, 0.1667, 0.071], ["Si", 0.1667, 0.5, 0.1137], ["Si", 0.3333, 0.8333, 0.1137], ["Si", 0.1667, 1.0, 0.1137], ["Si", 0.3333, 0.3333, 0.1137], ["Si", 0.5, 0.6667, 0.1137], ["Si", 0.5, 0.1667, 0.1137], ["Si", 0.6667, 0.5, 0.1137], ["Si", 0.8333, 0.8333, 0.1137], ["Si", 0.6667, 1.0, 0.1137], ["Si", 0.8333, 0.3333, 0.1137], ["Si", 0.0, 0.6667, 0.1137], ["Si", 0.0, 0.1667, 0.1137], ["C", 0.1667, 0.6667, 0.128], ["C", 0.3333, 0.0, 0.128], ["C", 0.1667, 0.1667, 0.128], ["C", 0.3333, 0.5, 0.128], ["C", 0.5, 0.8333, 0.128], ["C", 0.5, 0.3333, 0.128], ["C", 0.6667, 0.6667, 0.128], ["C", 0.8333, 0.0, 0.128], ["C", 0.6667, 0.1667, 0.128], ["C", 0.8333, 0.5, 0.128], ["C", 0.0, 0.8333, 0.128], ["C", 0.0, 0.3333, 0.128], ["Si", 0.1667, 0.6667, 0.1706], ["Si", 0.3333, 0.0, 0.1706], ["Si", 0.1667, 0.1667, 0.1706], ["Si", 0.3333, 0.5, 0.1706], ["Si", 0.5, 0.8333, 0.1706], ["Si", 0.5, 0.3333, 0.1706], ["Si", 0.6667, 0.6667, 0.1706], ["Si", 0.8333, 0.0, 0.1706], ["Si", 0.6667, 0.1667, 0.1706], ["Si", 0.8333, 0.5, 0.1706], ["Si", 0.0, 0.8333, 0.1706], ["Si", 0.0, 0.3333, 0.1706], ["C", 1.0, 0.5, 0.1847], ["C", 0.1667, 0.8333, 0.1847], ["C", 0.0, 0.0, 0.1847], ["C", 0.1667, 0.3333, 0.1847], ["C", 0.3333, 0.6667, 0.1847], ["C", 0.3333, 0.1667, 0.1847], ["C", 0.5, 0.5, 0.1847], ["C", 0.6667, 0.8333, 0.1847], ["C", 0.5, 1.0, 0.1847], ["C", 0.6667, 0.3333, 0.1847], ["C", 0.8333, 0.6667, 0.1847], ["C", 0.8333, 0.1667, 0.1847], ["Si", 1.0, 0.5, 0.2275], ["Si", 0.1667, 0.8333, 0.2275], ["Si", 0.0, 0.0, 0.2275], ["Si", 0.1667, 0.3333, 0.2275], ["Si", 0.3333, 0.6667, 0.2275], ["Si", 0.3333, 0.1667, 0.2275], ["Si", 0.5, 0.5, 0.2275], ["Si", 0.6667, 0.8333, 0.2275], ["Si", 0.5, 1.0, 0.2275], ["Si", 0.6667, 0.3333, 0.2275], ["Si", 0.8333, 0.6667, 0.2275], ["Si", 0.8333, 0.1667, 0.2275], ["C", 0.1667, 0.6667, 0.2417], ["C", 0.3333, 0.0, 0.2417], ["C", 0.1667, 0.1667, 0.2417], ["C", 0.3333, 0.5, 0.2417], ["C", 0.5, 0.8333, 0.2417], ["C", 0.5, 0.3333, 0.2417], ["C", 0.6667, 0.6667, 0.2417], ["C", 0.8333, 0.0, 0.2417], ["C", 0.6667, 0.1667, 0.2417], ["C", 0.8333, 0.5, 0.2417], ["C", 0.0, 0.8333, 0.2417], ["C", 0.0, 0.3333, 0.2417], ["H", 0.1667, 0.6667, 0.2659], ["H", 0.3333, 0.0, 0.2659], ["H", 0.1667, 0.1667, 0.2659], ["H", 0.3333, 0.5, 0.2659], ["H", 0.5, 0.8333, 0.2659], ["H", 0.5, 0.3333, 0.2659], ["H", 0.6667, 0.6667, 0.2659], ["H", 0.8333, 0.0, 0.2659], ["H", 0.6667, 0.1667, 0.2659], ["H", 0.8333, 0.5, 0.2659], ["H", 0.0, 0.8333, 0.2659], ["H", 0.0, 0.3333, 0.2659], ["O", 0.3657, 0.1268, 0.9081], ["O", 0.12, 0.4407, 0.806], ["N", 0.8296, 0.5379, 0.7053], ["Zr", 0.8356, 0.5145, 0.9342], ["O", 0.758, 0.3062, 0.915], ["O", 0.0999, 0.1287, 0.711], ["O", 0.6659, 0.3486, 0.963], ["Zr", 0.3032, 0.2875, 0.6887], ["N", 0.8152, 0.0951, 0.805], ["O", 0.5291, 0.547, 0.8471], ["N", 0.5645, 0.0612, 0.8837], ["N", 0.9464, 0.5059, 0.771], ["Zr", 0.1089, 0.461, 0.7402], ["O", 0.884, 0.1258, 0.9072], ["N", 0.1764, 0.8268, 0.961], ["O", 0.6976, 0.7976, 0.8258], ["O", 0.982, 0.5069, 0.656], ["N", 0.482, 0.7793, 0.7087], ["O", 0.861, 0.6831, 0.6542], ["Zr", 0.8939, 0.9569, 0.8066], ["O", 0.8374, 0.1813, 0.9645], ["Zr", 0.5627, 0.3752, 0.8118], ["Ga", 0.8711, 0.4997, 0.8571], ["O", 0.6609, 0.8293, 0.6559], ["N", 0.4208, 0.2533, 0.845], ["Zr", 0.2433, 0.0427, 0.8137], ["Ga", 0.7944, 0.468, 0.7455], ["O", 0.2591, 0.6865, 0.7653], ["O", 0.3789, 0.9852, 0.718], ["Ga", 0.6173, 0.0447, 0.8044], ["Ga", 0.8118, 0.0907, 0.7553], ["O", 0.4125, 0.2733, 0.725], ["Zr", 0.1303, 0.4801, 0.8605], ["O", 0.43, 0.446, 0.9092], ["Ga", 0.7696, 0.1833, 0.8834], ["O", 0.5822, 0.5832, 0.7259], ["Zr", 0.9573, 0.1424, 0.6834], ["O", 0.7491, 0.5261, 0.83], ["Ga", 0.8612, 0.9397, 0.928], ["O", 0.1619, 0.6384, 0.7107], ["O", 0.3569, 0.6701, 0.9637], ["Zr", 0.1044, 0.6754, 0.7959], ["Zr", 0.8944, 0.3186, 0.8046], ["O", 0.6069, 0.0311, 0.7609], ["Zr", 0.3964, 0.8485, 0.8696], ["O", 0.7635, 0.0335, 0.7091], ["Zr", 0.2089, 0.6791, 0.9357], ["O", 0.5011, 0.5128, 0.9638], ["O", 0.0171, 0.0089, 0.9618], ["Zr", 0.5435, 0.1668, 0.9343], ["O", 0.5473, 0.7347, 0.7737], ["O", 0.8281, 0.6551, 0.9623], ["O", 0.8096, 0.8042, 0.7051], ["Ga", 0.4533, 0.4357, 0.7512], ["O", 0.9852, 0.3406, 0.7036], ["O", 0.153, 0.309, 0.6577], ["O", 0.102, 0.4919, 0.9056], ["Zr", 0.6978, 0.6097, 0.6855], ["Ga", 0.219, 0.3337, 0.8129], ["Ga", 0.4289, 0.1192, 0.8695], ["O", 0.967, 0.2707, 0.76], ["N", 0.6944, 0.8434, 0.9564], ["Ga", 0.3454, 0.3426, 0.945], ["N", 0.3265, 0.1582, 0.6591], ["N", 0.1731, 0.337, 0.959], ["O", 0.8283, 0.1877, 0.6543], ["O", 0.4036, 0.1434, 0.7846], ["Zr", 0.9937, 0.3082, 0.9361], ["N", 0.3539, 0.18, 0.9606], ["Zr", 0.0636, 0.8115, 0.8737], ["O", 0.666, 0.2444, 0.8046], ["Ga", 0.3333, 0.7923, 0.7298], ["N", 0.8855, 0.3281, 0.8539], ["N", 0.2057, 0.3434, 0.8549], ["N", 0.0616, 0.6334, 0.8413], ["O", 0.2871, 0.4576, 0.7182], ["Zr", 0.6535, 0.796, 0.7365], ["Ga", 0.3821, 0.3826, 0.8697], ["Zr", 0.0351, 0.6941, 0.6873], ["O", 0.7028, 0.2705, 0.7251], ["O", 0.1162, 0.8658, 0.7894], ["Ga", 0.5954, 0.9278, 0.6806], ["O", 0.335, 0.6514, 0.8486], ["Ga", 0.3517, 0.0093, 0.6753], ["O", 0.9452, 0.8512, 0.8416], ["Zr", 0.51, 0.1609, 0.7461], ["O", 0.4002, 0.7336, 0.9081], ["N", 0.8668, 0.939, 0.7592], ["Zr", 0.484, 0.673, 0.8157], ["Zr", 0.1773, 0.9856, 0.9351], ["O", 0.679, 0.7623, 0.8971], ["O", 0.179, 0.8454, 0.6558], ["N", 0.5108, 0.0108, 0.658], ["Zr", 0.5318, 0.6803, 0.9314], ["O", 0.6165, 0.4039, 0.764], ["N", 0.2757, 0.943, 0.8502], ["Zr", 0.8079, 0.3435, 0.6845], ["O", 0.2211, 0.8226, 0.9029], ["O", 0.511, 0.0142, 0.9623], ["Ga", 0.987, 0.9362, 0.728], ["O", 0.9785, 0.0109, 0.6545], ["O", 0.4896, 0.8842, 0.8241], ["Ga", 0.39, 0.6019, 0.6858], ["O", 0.0834, 0.8476, 0.717], ["N", 0.0051, 0.9155, 0.9054], ["O", 0.3119, 0.6563, 0.6555], ["N", 0.401, 0.4395, 0.7919], ["O", 0.6711, 0.3558, 0.6549], ["N", 0.4781, 0.4973, 0.6638], ["Zr", 0.7378, 0.6919, 0.8615], ["N", 0.0023, 0.5052, 0.9584], ["O", 0.111, 0.1286, 0.8066], ["N", 0.8574, 0.6081, 0.8897]]}, "structure_after_r2scan": {"lattice_angstrom": [[9.228, 5.328, 0.0], [-9.228, 5.328, 0.0], [0.0, 0.0, 44.277]], "sites_fractional": [["Si", 0.9951, 0.4994, 0.6189], ["Si", 0.1677, 0.8346, 0.618], ["Si", 0.9944, 0.9994, 0.6182], ["Si", 0.1615, 0.3274, 0.6201], ["Si", 0.327, 0.6632, 0.6194], ["Si", 0.3293, 0.1617, 0.6199], ["Si", 0.4905, 0.4962, 0.6226], ["Si", 0.6629, 0.8313, 0.6192], ["Si", 0.5022, 0.0001, 0.6198], ["Si", 0.6624, 0.3367, 0.6181], ["Si", 0.8367, 0.6685, 0.6176], ["Si", 0.8286, 0.1683, 0.6167], ["C", 0.1625, 0.6655, 0.6049], ["C", 0.3345, 0.9995, 0.6049], ["C", 0.1643, 0.1644, 0.605], ["C", 0.3281, 0.4964, 0.6061], ["C", 0.4965, 0.8308, 0.6051], ["C", 0.4938, 0.3329, 0.606], ["C", 0.6634, 0.663, 0.6066], ["C", 0.828, 0.9995, 0.6042], ["C", 0.6635, 0.1691, 0.6043], ["C", 0.831, 0.5, 0.6038], ["C", 0.0009, 0.8358, 0.6044], ["C", 0.9992, 0.3338, 0.6052], ["Si", 0.1659, 0.6663, 0.5621], ["Si", 0.3339, 0.0001, 0.5622], ["Si", 0.1666, 0.1665, 0.5623], ["Si", 0.3327, 0.4989, 0.5628], ["Si", 0.4993, 0.8329, 0.5624], ["Si", 0.4985, 0.3336, 0.5627], ["Si", 0.6651, 0.665, 0.5628], ["Si", 0.832, 0.9997, 0.5619], ["Si", 0.6657, 0.1668, 0.5619], ["Si", 0.833, 0.4998, 0.5617], ["Si", 0.0005, 0.834, 0.5618], ["Si", 0.0005, 0.3338, 0.5622], ["C", 0.1667, 0.5, 0.548], ["C", 0.3333, 0.8333, 0.548], ["C", 0.1667, 1.0, 0.548], ["C", 0.3333, 0.3333, 0.548], ["C", 0.5, 0.6667, 0.548], ["C", 0.5, 0.1667, 0.548], ["C", 0.6667, 0.5, 0.548], ["C", 0.8333, 0.8333, 0.548], ["C", 0.6667, 1.0, 0.548], ["C", 0.8333, 0.3333, 0.548], ["C", 0.0, 0.6667, 0.548], ["C", 0.0, 0.1667, 0.548], ["Si", 0.1667, 0.5, 0.5052], ["Si", 0.3333, 0.8333, 0.5052], ["Si", 0.1667, 1.0, 0.5052], ["Si", 0.3333, 0.3333, 0.5052], ["Si", 0.5, 0.6667, 0.5052], ["Si", 0.5, 0.1667, 0.5052], ["Si", 0.6667, 0.5, 0.5052], ["Si", 0.8333, 0.8333, 0.5052], ["Si", 0.6667, 1.0, 0.5052], ["Si", 0.8333, 0.3333, 0.5052], ["Si", 0.0, 0.6667, 0.5052], ["Si", 0.0, 0.1667, 0.5052], ["C", 0.1667, 0.6667, 0.491], ["C", 0.3333, 0.0, 0.491], ["C", 0.1667, 0.1667, 0.491], ["C", 0.3333, 0.5, 0.491], ["C", 0.5, 0.8333, 0.491], ["C", 0.5, 0.3333, 0.491], ["C", 0.6667, 0.6667, 0.491], ["C", 0.8333, 0.0, 0.491], ["C", 0.6667, 0.1667, 0.491], ["C", 0.8333, 0.5, 0.491], ["C", 0.0, 0.8333, 0.491], ["C", 0.0, 0.3333, 0.491], ["Si", 0.1667, 0.6667, 0.4483], ["Si", 0.3333, 0.0, 0.4483], ["Si", 0.1667, 0.1667, 0.4483], ["Si", 0.3333, 0.5, 0.4483], ["Si", 0.5, 0.8333, 0.4483], ["Si", 0.5, 0.3333, 0.4483], ["Si", 0.6667, 0.6667, 0.4483], ["Si", 0.8333, 0.0, 0.4483], ["Si", 0.6667, 0.1667, 0.4483], ["Si", 0.8333, 0.5, 0.4483], ["Si", 0.0, 0.8333, 0.4483], ["Si", 0.0, 0.3333, 0.4483], ["C", 1.0, 0.5, 0.4342], ["C", 0.1667, 0.8333, 0.4342], ["C", 0.0, 0.0, 0.4342], ["C", 0.1667, 0.3333, 0.4342], ["C", 0.3333, 0.6667, 0.4342], ["C", 0.3333, 0.1667, 0.4342], ["C", 0.5, 0.5, 0.4342], ["C", 0.6667, 0.8333, 0.4342], ["C", 0.5, 1.0, 0.4342], ["C", 0.6667, 0.3333, 0.4342], ["C", 0.8333, 0.6667, 0.4342], ["C", 0.8333, 0.1667, 0.4342], ["Si", 1.0, 0.5, 0.3915], ["Si", 0.1667, 0.8333, 0.3915], ["Si", 0.0, 0.0, 0.3915], ["Si", 0.1667, 0.3333, 0.3915], ["Si", 0.3333, 0.6667, 0.3915], ["Si", 0.3333, 0.1667, 0.3915], ["Si", 0.5, 0.5, 0.3915], ["Si", 0.6667, 0.8333, 0.3915], ["Si", 0.5, 1.0, 0.3915], ["Si", 0.6667, 0.3333, 0.3915], ["Si", 0.8333, 0.6667, 0.3915], ["Si", 0.8333, 0.1667, 0.3915], ["C", 0.1667, 0.6667, 0.3772], ["C", 0.3333, 0.0, 0.3772], ["C", 0.1667, 0.1667, 0.3772], ["C", 0.3333, 0.5, 0.3772], ["C", 0.5, 0.8333, 0.3772], ["C", 0.5, 0.3333, 0.3772], ["C", 0.6667, 0.6667, 0.3772], ["C", 0.8333, 0.0, 0.3772], ["C", 0.6667, 0.1667, 0.3772], ["C", 0.8333, 0.5, 0.3772], ["C", 0.0, 0.8333, 0.3772], ["C", 0.0, 0.3333, 0.3772], ["H", 0.1667, 0.6667, 0.3531], ["H", 0.3333, 0.0, 0.3531], ["H", 0.1667, 0.1667, 0.3531], ["H", 0.3333, 0.5, 0.3531], ["H", 0.5, 0.8333, 0.3531], ["H", 0.5, 0.3333, 0.3531], ["H", 0.6667, 0.6667, 0.3531], ["H", 0.8333, 0.0, 0.3531], ["H", 0.6667, 0.1667, 0.3531], ["H", 0.8333, 0.5, 0.3531], ["H", 0.0, 0.8333, 0.3531], ["H", 0.0, 0.3333, 0.3531], ["Si", 0.001, 0.5, 0.9986], ["Si", 0.1697, 0.8307, 0.9996], ["Si", 0.0047, 0.0018, 0.9993], ["Si", 0.1679, 0.3326, 0.9989], ["Si", 0.3401, 0.667, 0.0014], ["Si", 0.3375, 0.1676, 1.0], ["Si", 0.5035, 0.5036, 0.0015], ["Si", 0.6765, 0.8382, 0.9962], ["Si", 0.5024, 0.0005, 0.0003], ["Si", 0.6668, 0.3356, 0.001], ["Si", 0.834, 0.6658, 0.9995], ["Si", 0.8346, 0.1686, 0.0013], ["C", 0.1698, 0.6646, 0.0138], ["C", 0.3354, 0.9996, 0.0141], ["C", 0.1699, 0.1675, 0.0139], ["C", 0.3347, 0.4989, 0.0147], ["C", 0.5071, 0.8357, 0.0131], ["C", 0.5019, 0.3357, 0.0147], ["C", 0.6703, 0.6702, 0.0136], ["C", 0.8376, 0.0018, 0.0133], ["C", 0.6671, 0.1682, 0.0145], ["C", 0.8356, 0.5005, 0.014], ["C", 0.0018, 0.8328, 0.0134], ["C", 0.0029, 0.3354, 0.0139], ["Si", 0.1667, 0.6658, 0.0566], ["Si", 0.3334, 0.9998, 0.0567], ["Si", 0.167, 0.1667, 0.0565], ["Si", 0.3329, 0.4992, 0.057], ["Si", 0.502, 0.834, 0.0563], ["Si", 0.5001, 0.3336, 0.0571], ["Si", 0.6675, 0.6679, 0.0564], ["Si", 0.8337, 0.9995, 0.0563], ["Si", 0.6664, 0.1669, 0.057], ["Si", 0.8339, 0.5, 0.0567], ["Si", 0.0001, 0.8332, 0.0563], ["Si", 0.0011, 0.3342, 0.0566], ["C", 0.1667, 0.5, 0.071], ["C", 0.3333, 0.8333, 0.071], ["C", 0.1667, 1.0, 0.071], ["C", 0.3333, 0.3333, 0.071], ["C", 0.5, 0.6667, 0.071], ["C", 0.5, 0.1667, 0.071], ["C", 0.6667, 0.5, 0.071], ["C", 0.8333, 0.8333, 0.071], ["C", 0.6667, 1.0, 0.071], ["C", 0.8333, 0.3333, 0.071], ["C", 0.0, 0.6667, 0.071], ["C", 0.0, 0.1667, 0.071], ["Si", 0.1667, 0.5, 0.1137], ["Si", 0.3333, 0.8333, 0.1137], ["Si", 0.1667, 1.0, 0.1137], ["Si", 0.3333, 0.3333, 0.1137], ["Si", 0.5, 0.6667, 0.1137], ["Si", 0.5, 0.1667, 0.1137], ["Si", 0.6667, 0.5, 0.1137], ["Si", 0.8333, 0.8333, 0.1137], ["Si", 0.6667, 1.0, 0.1137], ["Si", 0.8333, 0.3333, 0.1137], ["Si", 0.0, 0.6667, 0.1137], ["Si", 0.0, 0.1667, 0.1137], ["C", 0.1667, 0.6667, 0.128], ["C", 0.3333, 0.0, 0.128], ["C", 0.1667, 0.1667, 0.128], ["C", 0.3333, 0.5, 0.128], ["C", 0.5, 0.8333, 0.128], ["C", 0.5, 0.3333, 0.128], ["C", 0.6667, 0.6667, 0.128], ["C", 0.8333, 0.0, 0.128], ["C", 0.6667, 0.1667, 0.128], ["C", 0.8333, 0.5, 0.128], ["C", 0.0, 0.8333, 0.128], ["C", 0.0, 0.3333, 0.128], ["Si", 0.1667, 0.6667, 0.1706], ["Si", 0.3333, 0.0, 0.1706], ["Si", 0.1667, 0.1667, 0.1706], ["Si", 0.3333, 0.5, 0.1706], ["Si", 0.5, 0.8333, 0.1706], ["Si", 0.5, 0.3333, 0.1706], ["Si", 0.6667, 0.6667, 0.1706], ["Si", 0.8333, 0.0, 0.1706], ["Si", 0.6667, 0.1667, 0.1706], ["Si", 0.8333, 0.5, 0.1706], ["Si", 0.0, 0.8333, 0.1706], ["Si", 0.0, 0.3333, 0.1706], ["C", 1.0, 0.5, 0.1847], ["C", 0.1667, 0.8333, 0.1847], ["C", 0.0, 0.0, 0.1847], ["C", 0.1667, 0.3333, 0.1847], ["C", 0.3333, 0.6667, 0.1847], ["C", 0.3333, 0.1667, 0.1847], ["C", 0.5, 0.5, 0.1847], ["C", 0.6667, 0.8333, 0.1847], ["C", 0.5, 1.0, 0.1847], ["C", 0.6667, 0.3333, 0.1847], ["C", 0.8333, 0.6667, 0.1847], ["C", 0.8333, 0.1667, 0.1847], ["Si", 1.0, 0.5, 0.2275], ["Si", 0.1667, 0.8333, 0.2275], ["Si", 0.0, 0.0, 0.2275], ["Si", 0.1667, 0.3333, 0.2275], ["Si", 0.3333, 0.6667, 0.2275], ["Si", 0.3333, 0.1667, 0.2275], ["Si", 0.5, 0.5, 0.2275], ["Si", 0.6667, 0.8333, 0.2275], ["Si", 0.5, 1.0, 0.2275], ["Si", 0.6667, 0.3333, 0.2275], ["Si", 0.8333, 0.6667, 0.2275], ["Si", 0.8333, 0.1667, 0.2275], ["C", 0.1667, 0.6667, 0.2417], ["C", 0.3333, 0.0, 0.2417], ["C", 0.1667, 0.1667, 0.2417], ["C", 0.3333, 0.5, 0.2417], ["C", 0.5, 0.8333, 0.2417], ["C", 0.5, 0.3333, 0.2417], ["C", 0.6667, 0.6667, 0.2417], ["C", 0.8333, 0.0, 0.2417], ["C", 0.6667, 0.1667, 0.2417], ["C", 0.8333, 0.5, 0.2417], ["C", 0.0, 0.8333, 0.2417], ["C", 0.0, 0.3333, 0.2417], ["H", 0.1667, 0.6667, 0.2659], ["H", 0.3333, 0.0, 0.2659], ["H", 0.1667, 0.1667, 0.2659], ["H", 0.3333, 0.5, 0.2659], ["H", 0.5, 0.8333, 0.2659], ["H", 0.5, 0.3333, 0.2659], ["H", 0.6667, 0.6667, 0.2659], ["H", 0.8333, 0.0, 0.2659], ["H", 0.6667, 0.1667, 0.2659], ["H", 0.8333, 0.5, 0.2659], ["H", 0.0, 0.8333, 0.2659], ["H", 0.0, 0.3333, 0.2659], ["O", 0.3595, 0.1153, 0.9079], ["O", 0.1116, 0.4264, 0.8075], ["N", 0.8284, 0.526, 0.7058], ["Zr", 0.8285, 0.5048, 0.9345], ["O", 0.7533, 0.2943, 0.9152], ["O", 0.0928, 0.1184, 0.7112], ["O", 0.6602, 0.3404, 0.9631], ["Zr", 0.2986, 0.2766, 0.6882], ["N", 0.8086, 0.0797, 0.8049], ["O", 0.5147, 0.5376, 0.8483], ["N", 0.556, 0.0455, 0.8844], ["N", 0.9396, 0.4884, 0.7713], ["Zr", 0.1033, 0.447, 0.7398], ["O", 0.877, 0.1119, 0.908], ["N", 0.1752, 0.82, 0.9611], ["O", 0.6886, 0.7835, 0.8262], ["O", 0.9788, 0.4987, 0.6561], ["N", 0.4782, 0.7677, 0.7089], ["O", 0.859, 0.6768, 0.6546], ["Zr", 0.8842, 0.9394, 0.8066], ["O", 0.8342, 0.1766, 0.9649], ["Zr", 0.5536, 0.3551, 0.8113], ["Ga", 0.8594, 0.4813, 0.8576], ["O", 0.659, 0.8263, 0.6561], ["N", 0.4125, 0.239, 0.8451], ["Zr", 0.2361, 0.0244, 0.8134], ["Ga", 0.7882, 0.4529, 0.7457], ["O", 0.2558, 0.6656, 0.7652], ["O", 0.3721, 0.9698, 0.7178], ["Ga", 0.6114, 0.0303, 0.8041], ["Ga", 0.8083, 0.0765, 0.7548], ["O", 0.3998, 0.2553, 0.7253], ["Zr", 0.1209, 0.463, 0.8606], ["O", 0.4234, 0.432, 0.9093], ["Ga", 0.7616, 0.1676, 0.8837], ["O", 0.577, 0.5652, 0.7257], ["Zr", 0.9534, 0.1335, 0.683], ["O", 0.7322, 0.5062, 0.8317], ["Ga", 0.8547, 0.9283, 0.9282], ["O", 0.1568, 0.628, 0.711], ["O", 0.3544, 0.666, 0.964], ["Zr", 0.1006, 0.6552, 0.7966], ["Zr", 0.8872, 0.3017, 0.8048], ["O", 0.603, 0.0193, 0.7608], ["Zr", 0.3875, 0.8344, 0.8696], ["O", 0.7616, 0.0225, 0.7092], ["Zr", 0.2043, 0.6691, 0.9359], ["O", 0.4964, 0.5058, 0.9639], ["O", 0.0146, 0.002, 0.962], ["Zr", 0.5389, 0.1586, 0.9343], ["O", 0.5466, 0.7166, 0.7739], ["O", 0.8255, 0.6482, 0.9625], ["O", 0.8025, 0.7863, 0.7052], ["Ga", 0.4424, 0.4197, 0.7509], ["O", 0.9785, 0.3304, 0.7037], ["O", 0.151, 0.3032, 0.6579], ["O", 0.0968, 0.4792, 0.9057], ["Zr", 0.6935, 0.5917, 0.6852], ["Ga", 0.2105, 0.3155, 0.813], ["Ga", 0.4217, 0.1047, 0.8693], ["O", 0.9672, 0.2557, 0.7602], ["N", 0.6886, 0.8359, 0.9567], ["Ga", 0.3391, 0.3339, 0.9453], ["N", 0.3243, 0.15, 0.6592], ["N", 0.1684, 0.3313, 0.9593], ["O", 0.8257, 0.1805, 0.6542], ["O", 0.4016, 0.1239, 0.7852], ["Zr", 0.9879, 0.2978, 0.936], ["N", 0.3481, 0.1722, 0.9608], ["Zr", 0.0524, 0.796, 0.874], ["O", 0.6615, 0.2305, 0.8059], ["Ga", 0.3278, 0.7769, 0.7299], ["N", 0.878, 0.3122, 0.8544], ["N", 0.1956, 0.3256, 0.8551], ["N", 0.0481, 0.6153, 0.8416], ["O", 0.284, 0.4471, 0.7184], ["Zr", 0.6473, 0.7782, 0.7363], ["Ga", 0.3733, 0.3669, 0.8698], ["Zr", 0.0325, 0.6851, 0.687], ["O", 0.6944, 0.2558, 0.7241], ["O", 0.1129, 0.8456, 0.7897], ["Ga", 0.5912, 0.9194, 0.6811], ["O", 0.3205, 0.6392, 0.8473], ["Ga", 0.3474, 0.9997, 0.6755], ["O", 0.9348, 0.8358, 0.8421], ["Zr", 0.503, 0.1462, 0.7457], ["O", 0.393, 0.72, 0.9078], ["N", 0.8595, 0.9232, 0.759], ["Zr", 0.4745, 0.6584, 0.8157], ["Zr", 0.1731, 0.9764, 0.9353], ["O", 0.675, 0.748, 0.898], ["O", 0.1771, 0.8392, 0.6558], ["N", 0.5106, 0.0077, 0.6588], ["Zr", 0.5266, 0.6713, 0.9317], ["O", 0.6084, 0.3859, 0.7637], ["N", 0.267, 0.9282, 0.8506], ["Zr", 0.8024, 0.3324, 0.6839], ["O", 0.2117, 0.8078, 0.9029], ["O", 0.5085, 0.0106, 0.9629], ["Ga", 0.9792, 0.9236, 0.7274], ["O", 0.9776, 0.0038, 0.6546], ["O", 0.4849, 0.8709, 0.8242], ["Ga", 0.3867, 0.5921, 0.6852], ["O", 0.0773, 0.8364, 0.7168], ["N", 0.999, 0.9024, 0.9061], ["O", 0.3102, 0.6527, 0.6558], ["N", 0.3922, 0.4203, 0.7918], ["O", 0.6682, 0.3553, 0.6552], ["N", 0.4735, 0.4886, 0.6637], ["Zr", 0.7261, 0.6753, 0.8614], ["N", 0.9984, 0.4987, 0.9584], ["O", 0.1021, 0.1091, 0.8073], ["N", 0.849, 0.5937, 0.89]]}, "definitions": "The barrier for holes is the channel's valence edge less the insulator's, and that for electrons is the insulator's conduction edge less the channel's. By our own rule, the glass's valence edge passes over one filled level for every 20 anions, which in oxides usually puts it 0.2 to 0.7 eV under the highest, and with nitrogen can put it further. Its conduction edge passes over up to as many empty levels that are spread over fewer than ten atoms.", "run_times": ["r²SCAN and HSE06 on the channel's crystal (8 atoms): 8 s on 16 vCPUs (Intel Xeon).", "melt, quench and vibrations of the glass with PET-MAD, 6 runs (110 atoms): 1,210 to 2,549 s each on 4 vCPUs (AMD EPYC, Intel Xeon).", "r²SCAN relaxation of the glass in the DFT code, 6 runs (110 atoms): 257 to 848 s each on 16 vCPUs (Intel Xeon).", "levels of the glass in the DFT code, once with HSE06 and twice with dielectric-dependent PBE0, 6 runs (110 atoms): 378 to 1,066 s each on 16 vCPUs (Intel Xeon).", "melt and quench of the insulator on the channel with PET-MAD, 10 runs (281 atoms): 705 to 1,694 s each on 16 vCPUs (AMD EPYC, Intel Xeon).", "r²SCAN relaxation of the stack in the DFT code, 10 runs (377 atoms): 244 to 441 s each on 16 vCPUs (Intel Xeon)."]}